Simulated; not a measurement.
{"formula": "C2H8Co2O8P2", "space_group": "P2_1/c", "property": "relaxed structure and formation energy", "method": {"name": "r²SCAN+rVV10", "program": "dft", "known_error": "On molecular and organic crystals with hydrogen in our tests, none with a Hubbard U, it put 14 formation energies 0.1 eV per atom below their measured enthalpies, and made volumes 5% too small, on average. Its competing phases and elements may have used any of our builds. Put on one zero, their energies agreed within 0.13 meV per atom in nine of ten, but about one magnetic run in fifty ended in another state."}, "notes": ["The hull is built from a list of measured and predicted phases of these elements, in the same method. Most of those were relaxed by a learned potential and then loosely by DFT, which in a few left the potential's cell as it was.", "In our tests the cohesive energies of 22 transition metals missed by 0.4 eV per atom on average, and a compound carries its elements' errors in proportion.", "The formation energy leaves out zero-point energy, which matters with so much hydrogen.", "An organic compound can lie far above the hull and still keep, since its bonds change only over high barriers.", "The groups are judged by their atoms' distances, and leave out bonds to metals.", "A label such as H1 counts that element's sites, in the structure's order.", "Our list of phases has no other structure of this formula, so none was compared.", "Without a U, the gap in r²SCAN+rVV10 of a compound with moments on an open d shell can be several times too narrow.", "r²SCAN+rVV10 can choose the wrong magnetic order, or give one to a crystal that really has none."], "structure": {"cell": {"a": 5.633, "b": 4.733, "c": 15.357, "beta": 101.92}, "sites": [["Co", "4e", 0.2417, 0.1046, 0.2337], ["H", "4e", 0.0474, 0.5324, 0.1391], ["H", "4e", 0.233, 0.5532, 0.5054], ["H", "4e", 0.3234, 0.5343, 0.1392], ["H", "4e", 0.3515, 0.2759, 0.9818], ["C", "4e", 0.3734, 0.0475, 0.9762], ["P", "4e", 0.3108, 0.5356, 0.3597], ["O", "4e", 0.0682, 0.1125, 0.8166], ["O", "4e", 0.1829, 0.09, 0.6337], ["O", "4e", 0.3059, 0.6481, 0.8469], ["O", "4e", 0.4943, 0.6138, 0.6829]], "relaxed_in": "r²SCAN+rVV10", "before_relaxation": {"source": "a measured one from the Crystallography Open Database", "space_group": "P2_1/c", "cell": {"a": 5.65, "b": 4.78, "c": 15.535, "beta": 102.58}, "sites": [["Co", "4e", 0.2427, 0.1016, 0.2367], ["H", "4e", 0.071, 0.512, 0.14], ["H", "4e", 0.256, 0.51, 0.499], ["H", "4e", 0.285, 0.523, 0.143], ["H", "4e", 0.373, 0.239, 0.981], ["C", "4e", 0.3766, 0.052, 0.9744], ["P", "4e", 0.3147, 0.5355, 0.3593], ["O", "4e", 0.0736, 0.1087, 0.8152], ["O", "4e", 0.1776, 0.1027, 0.6315], ["O", "4e", 0.3115, 0.6511, 0.8488], ["O", "4e", 0.4936, 0.6058, 0.6829]]}}, "values": {"formation_energy_eV_per_atom": -1.211, "energy_above_hull_meV_per_atom": 43, "cohesive_energy_eV_per_atom": 4.57, "band_gap_eV": 1.71, "gap_is_direct": true, "least_direct_gap_eV": 1.71, "density_g_per_cm3": 2.82, "volume_Å3_per_atom": 9.1, "magnetic_order": "antiferromagnetic", "kind_of_order_is_decided_in_this_method": true, "net_moment_μB_per_formula_unit": 0.0, "covalent_groups_of_non_metals_per_formula_unit": {"H2O": 2, "C2H4O6P2": 1}, "dimensions_of_bonding": 3, "is_polar": false, "nearest_neighbours_Å": {"H–O": 0.98, "H–C": 1.09, "P–O": 1.51, "Co–O": 2.04}, "neighbours": {"Co": "6 O at 2.04 to 2.21 Å [CoO₆ octahedron, angles 68 to 102°]", "H1 and H3": "1 O at 0.98 Å, facing 1 O at 1.97 Å (O–H···O 149 to 150°)", "H2 and H4": "1 C at 1.09 to 1.10 Å", "C": "2 H at 1.09 and 1.10 Å (107° apart), 1 C at 1.53 Å and 1 P at 1.79 Å (C–C–P 113°)", "P": "3 O (1 at 1.51 and 2 at 1.56 Å) and 1 C at 1.79 Å", "O1 and O4": "1 P at 1.56 Å and 2 Co at 2.04 to 2.21 Å", "O2": "2 H at 0.98 Å (106° apart) and 1 Co at 2.08 Å", "O3": "1 P at 1.51 Å and 1 Co at 2.08 Å (P–O–Co 132°)"}, "shortest_distances_of_other_pairs_Å": {"Co–Co": 3.7}, "lowest_mixture_of_other_formulas": [{"formula": "Co7(HPO4)4(PO4)2", "space_group": "P-1", "share_of_atoms": 0.373, "formation_energy_eV_per_atom": -1.867, "structure_is_from": "the Materials Project"}, {"formula": "CH4", "space_group": "I-43m", "share_of_atoms": 0.341, "formation_energy_eV_per_atom": -0.258, "structure_is_from": "the Materials Project"}, {"formula": "Co2P2O7·2H2O", "space_group": "P2_1/c", "share_of_atoms": 0.154, "formation_energy_eV_per_atom": -1.706, "structure_is_from": "the Materials Project"}, {"formula": "CoH2P2O7", "space_group": "C2/c", "share_of_atoms": 0.109, "formation_energy_eV_per_atom": -1.898, "structure_is_by_analogy": true}, {"formula": "C", "share_of_atoms": 0.023}], "energy_above_that_mixture_meV_per_atom": 43}, "measured": ["Measured at an unlisted temperature: a = 5.650 Å, b = 4.780 Å, c = 15.535 Å and β = 102.58° (Inorganic Chemistry, 2007; COD 4307288). The relaxed volume is 2.2% smaller. In the measured cell, the relaxed fractional coordinates put every atom but H within 0.08 Å of its measured place, and every H within 0.28 Å. A measured place of H is often rough, above all where it was found with X-rays, which hardly see H and put it too near the atom that it is bonded to.", "Measured: volume 9.31 Å³/atom (293 K, diffraction)."], "notes_on_the_results": {"notes": ["DFT reaches this structure both by itself and after a learned potential has taken the relaxation's first steps. No distortion of lower symmetry was looked for, except any that an order of spins or orbitals brings, so the crystal may be unstable against one.", "Through its 6 O, Co shares an edge with 1 P, and corners with 4 Co (Co–O–Co 122°) and 3 P. Through its 1 C and 3 O, P shares an edge with 1 Co, and corners with 3 Co.", "The formation energy is relative to ferromagnetic fcc Co (lower in r²SCAN+rVV10 than its usual form), H₂ molecules, graphite, black P (measured enthalpies usually start from red P or else from white P, which lies higher) and O₂ molecules.", "The relaxed crystal is itself among the listed phases, and the Materials Project or the COD lists a sample in its space group.", "The band gap is direct, at Γ."]}, "run_times": {"relaxation_and_ground_state": ["The learned potential PET-OMat, first guess at the structure, which DFT may not use (44 atoms): 19 s on 4 vCPUs (AMD EPYC).", "r²SCAN+rVV10 single point, 20 runs (spin-polarised): from 10 s (44 atoms, 24 k-points, light settings) to 44 s (44 atoms, 100 k-points) on 16 vCPUs (AMD EPYC), summing to 6.2 min.", "r²SCAN+rVV10 single point (44 atoms, 18 k-points, light settings): 15 s on 4 vCPUs (AMD EPYC).", "r²SCAN+rVV10 relaxation, 2 runs (44 atoms, spin-polarised): 29 s (18 k-points, 8 steps) and 57 s (24 k-points, 9 steps) on 16 vCPUs (AMD EPYC).", "r²SCAN+rVV10 single point with band energies, 2 runs (44 atoms, 100 k-points, spin-polarised): 55 s (bands at 39 k-points) and 2.0 min (bands at 119 k-points) on 16 vCPUs (AMD EPYC).", "Together these used 2.9 vCPU-hours."]}}